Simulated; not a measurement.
{"material": "amorphous B₅₇Si₄₃ at 2.421 g/cm³", "family": "covalent amorphous films", "design": {"base": "Si", "second": "B", "second_percent": 57, "third": null, "third_percent": 0, "fourth": null, "fourth_percent": 0, "packing": 102}, "nominal_atomic_percent": {"B": 57.0, "Si": 43.0}, "method": "One cell of this glass, which learned potentials quenched from the melt and DFT then relaxed. One cell's values scatter about the glass's. Springs hindered gas molecules from forming while it was hot, and where there is Si they also hinder any O from bonding to C or H. The density is an input. So fast a quench leaves far more dangling bonds than a real film has, and the composition may really crystallise or unmix. VASP then calculated the cells in r²SCAN+rVV10 at one k-point, without spin. A cell counts as relaxed if no force is over 0.15 eV/Å. A learned potential proposes how the ions follow a strain or a field, and directions in which it slides are pinned. That can leave one cell's modulus a fifth too high. The moduli are Voigt's averages, an upper bound. Neighbours are counted within 0.4 Å of the sum of their covalent radii but not across four-membered rings, and their means are over the atoms other than hydrogen. The mean bond length averages each kind of bond's median, and leaves out bonds to hydrogen. The formation energy is from the elements' crystals and molecules, whose runs had their own cutoff and k-meshes, with no correction. The electrons' responses are plain r²SCAN's. The spectrum is of independent electrons on a finer mesh, with the empty bands raised by HSE06's shift. The index is at 633 nm, from ε∞ in a finite field, with that spectrum's dispersion. A defect's absorption can pull a cell's index below √ε∞.", "check_against_measurements": {"summary": "Against measurements on deposited films, at their measured densities, this method's mean error, and its root-mean-square error in a change, were: Young's modulus 15% high and 31% (9 cases, and 4 with no value); index 31% high and 76% (10 cases, and 7 with no value); dielectric constant κ 4% low and 23% (13 cases, and 1 with no value). Over amorphous materials of all sorts, they were 1% high and 2% for 50 bond lengths, and 1% high and 13% for 53 coordination numbers. The index did no better than predicting no change. No formation energy or thermal conductivity was compared.", "properties": {"Young's modulus": {"bar": "missed, with an error in a change of 31%, against a bar of 22% and 143% for predicting no change", "least_change_taken_as_resolved": "37%"}, "dielectric constant κ": {"bar": "missed, with an error in a change of 23%, against a bar of 15% and 40% for predicting no change", "least_change_taken_as_resolved": "27%"}, "mean bond length": {"bar": "missed, with an error in a change of 2.7% among films, against a bar of 2% and 22% for predicting no change", "least_change_taken_as_resolved": "4%"}, "mean coordination number": {"bar": "missed, with an error in a change of 13% (15% among films), against a bar of 10% and 69% for predicting no change", "least_change_taken_as_resolved": "17%"}}, "failed": {"refractive index": "an error in a change of 76%, against a bar of 3.5% and 18% for predicting no change"}}, "atoms_in_the_cell": {"B": 58, "Si": 44}, "density_g_per_cm3": 2.421, "youngs_modulus_gpa": 198.29, "mean_coordination": 5.039, "mean_bond_length_angstrom": 2.003, "formation_energy_ev_per_atom": 0.254, "pressure_gpa": -3.493, "bulk_modulus_gpa": 112.438, "shear_modulus_gpa": 82.205, "failures": [], "structure_from_the_learned_potential": {"cubic_cell_side_angstrom": 10.851, "positions_angstrom": {"B": [[7.339, 0.727, 1.849], [3.749, 8.792, 7.581], [7.806, 9.86, 7.653], [7.319, 10.236, 4.464], [2.076, 4.827, 10.158], [1.421, 5.425, 3.715], [4.854, 10.383, 2.891], [4.593, 3.834, 9.026], [9.136, 9.566, 8.735], [3.701, 4.198, 7.532], [8.229, 6.56, 3.36], [10.166, 4.169, 5.597], [9.519, 5.707, 5.98], [8.518, 4.516, 5.06], [2.485, 1.691, 8.368], [0.345, 5.948, 2.238], [0.386, 5.737, 5.308], [9.226, 5.947, 2.122], [7.74, 10.067, 2.735], [4.559, 7.944, 10.737], [4.522, 10.191, 6.842], [5.482, 0.933, 1.97], [7.991, 9.428, 5.899], [2.715, 7.894, 10.686], [5.162, 6.976, 1.272], [7.934, 0.815, 3.533], [9.616, 0.021, 9.769], [6.97, 1.587, 6.284], [0.118, 1.23, 5.517], [2.426, 3.058, 7.254], [1.971, 4.63, 8.148], [3.741, 4.223, 10.542], [8.204, 0.268, 6.503], [6.577, 1.903, 2.98], [1.097, 2.929, 8.364], [9.858, 3.616, 3.833], [1.615, 2.014, 9.806], [6.259, 9.319, 3.289], [8.455, 4.691, 3.112], [0.623, 4.101, 2.853], [2.326, 3.231, 0.066], [3.433, 5.206, 9.006], [6.618, 1.103, 4.654], [8.879, 0.404, 8.228], [9.947, 7.311, 2.94], [3.644, 7.984, 1.264], [0.569, 6.973, 3.845], [8.266, 6.318, 5.069], [6.231, 10.195, 1.739], [9.74, 0.903, 6.646], [5.065, 1.232, 3.666], [0.677, 4.1, 4.574], [3.543, 2.333, 9.881], [9.937, 7.039, 4.823], [9.955, 4.383, 2.106], [7.246, 0.78, 7.849], [0.828, 3.513, 10.035], [3.974, 2.518, 8.096]], "Si": [[1.358, 6.388, 0.395], [6.681, 7.549, 10.592], [2.552, 10.636, 7.455], [5.296, 10.374, 4.897], [0.767, 0.231, 10.289], [3.119, 9.414, 2.56], [9.875, 8.719, 5.901], [10.385, 2.763, 7.116], [4.841, 4.463, 5.807], [3.839, 7.263, 9.001], [5.371, 9.794, 10.721], [3.486, 5.015, 3.496], [6.787, 3.796, 2.252], [10.261, 6.938, 10.039], [8.883, 3.728, 8.696], [8.422, 6.064, 0.318], [2.057, 2.824, 2.058], [7.579, 3.955, 10.754], [1.861, 9.106, 9.3], [5.942, 10.034, 8.432], [0.868, 10.236, 5.798], [6.497, 4.386, 8.597], [8.874, 8.817, 10.642], [0.0, 8.153, 8.059], [9.179, 5.991, 8.033], [6.279, 7.36, 2.974], [7.061, 3.581, 6.204], [9.781, 1.579, 3.902], [4.184, 0.947, 0.365], [2.06, 0.388, 1.526], [1.833, 8.563, 4.316], [10.604, 0.302, 2.065], [8.977, 1.12, 0.532], [4.954, 6.638, 4.93], [4.767, 4.987, 1.414], [3.094, 7.619, 6.066], [5.267, 1.205, 7.345], [9.905, 3.325, 0.283], [9.435, 9.113, 2.109], [6.998, 7.51, 6.097], [1.703, 2.582, 5.409], [3.545, 2.567, 3.973], [1.407, 6.223, 6.957], [6.908, 6.706, 8.356]]}}, "structure_relaxed_by_dft": {"cubic_cell_side_angstrom": 10.851, "positions_angstrom": {"B": [[7.369, 0.709, 1.865], [3.75, 8.8, 7.603], [7.749, 9.986, 7.662], [7.354, 10.217, 4.482], [2.051, 4.844, 10.173], [1.452, 5.396, 3.694], [4.892, 10.293, 2.841], [4.573, 3.878, 9.066], [8.72, 9.807, 9.026], [3.728, 4.235, 7.553], [8.117, 6.267, 3.483], [10.114, 4.203, 5.477], [9.546, 5.702, 5.995], [8.429, 4.777, 4.913], [2.482, 1.722, 8.364], [0.346, 5.944, 2.288], [0.43, 5.708, 5.283], [9.212, 5.945, 2.158], [7.787, 10.048, 2.743], [4.576, 7.945, 10.773], [4.524, 10.259, 6.83], [5.489, 0.88, 1.939], [8.102, 9.565, 5.966], [2.777, 7.922, 10.693], [5.166, 6.912, 1.324], [7.937, 0.808, 3.548], [9.578, 0.192, 9.79], [6.93, 1.688, 6.22], [0.127, 1.303, 5.545], [2.458, 3.103, 7.231], [1.99, 4.635, 8.139], [3.713, 4.201, 10.586], [8.206, 0.397, 6.52], [6.557, 1.862, 2.973], [1.064, 3.004, 8.305], [9.913, 3.585, 3.752], [1.545, 2.022, 9.738], [6.325, 9.253, 3.269], [8.468, 4.564, 3.02], [0.627, 4.095, 2.824], [2.272, 3.225, 0.048], [3.414, 5.232, 9.037], [6.587, 1.093, 4.636], [8.902, 0.527, 8.238], [9.921, 7.258, 3.026], [3.637, 7.833, 1.305], [0.605, 6.973, 3.863], [8.379, 6.584, 5.184], [6.3, 10.153, 1.721], [9.819, 0.782, 6.636], [5.034, 1.156, 3.621], [0.672, 4.088, 4.564], [3.519, 2.362, 9.872], [10.078, 7.111, 4.942], [9.941, 4.354, 2.11], [7.236, 0.957, 7.826], [0.798, 3.528, 10.017], [3.967, 2.564, 8.104]], "Si": [[1.317, 6.405, 0.427], [6.686, 7.444, 10.642], [2.578, 10.685, 7.465], [5.315, 10.317, 4.862], [0.71, 0.223, 10.238], [3.119, 9.336, 2.537], [9.961, 8.747, 6.102], [10.38, 2.804, 6.985], [4.827, 4.731, 5.851], [3.971, 7.255, 8.958], [5.408, 9.8, 10.718], [3.519, 4.738, 3.604], [6.79, 3.714, 2.148], [10.221, 6.88, 9.959], [8.529, 3.383, 8.346], [8.427, 5.983, 0.34], [1.96, 2.746, 1.992], [7.617, 3.846, 10.641], [1.937, 9.026, 9.212], [5.914, 10.188, 8.429], [0.869, 10.296, 5.857], [6.431, 4.501, 8.672], [8.816, 8.702, 10.685], [0.229, 7.858, 7.982], [9.128, 5.733, 8.071], [6.246, 7.252, 3.063], [7.023, 3.701, 6.046], [9.78, 1.579, 3.909], [4.18, 0.944, 0.331], [2.06, 0.251, 1.383], [1.788, 8.625, 4.316], [10.667, 0.285, 2.145], [9.038, 1.173, 0.627], [5.136, 6.912, 5.142], [4.734, 4.918, 1.476], [3.105, 7.669, 6.041], [5.259, 1.308, 7.315], [9.92, 3.355, 0.3], [9.472, 9.069, 2.138], [7.075, 7.753, 6.22], [1.73, 2.582, 5.392], [3.39, 2.333, 3.791], [1.473, 6.172, 6.92], [6.944, 6.769, 8.38]]}}, "run_times": ["melt and quenches on learned NEPs in LAMMPS, and an anneal on PET-MAD-S 1.6, 6 runs (98 to 102 atoms): 4,751 to 5,725 s each on 4 vCPUs (AMD EPYC).", "r²SCAN+rVV10 relaxation in VASP, 6 runs (98 to 102 atoms): 292 to 732 s each on 16 vCPUs (AMD EPYC, Intel Xeon).", "r²SCAN response to a field in VASP, with no result, 3 runs: 25 to 36 s each on 16 vCPUs (AMD EPYC, Intel Xeon).", "r²SCAN+rVV10 elastic constants in VASP, 6 runs (98 to 102 atoms): 458 to 755 s each on 16 vCPUs (AMD EPYC, Intel Xeon).", "HSE06 levels in VASP, 4 runs (98 to 102 atoms): 42 to 210 s each on 16 vCPUs (AMD EPYC, Intel Xeon).", "r²SCAN optical spectrum in VASP, 4 runs (98 to 102 atoms): 178 to 217 s each on 16 vCPUs (AMD EPYC, Intel Xeon).", "r²SCAN response to a field in VASP (102 atoms): 1,273 s on 16 vCPUs (AMD EPYC).", "r²SCAN+rVV10 force constants in VASP (102 atoms): 732 s on 16 vCPUs (AMD EPYC)."]}